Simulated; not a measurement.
{"formula": "Ba2PdAg3", "space_group": "Fmmm", "property": "plasma frequency and Fermi velocity", "method": {"name": "r²SCAN", "program": "The DFT code and BoltzTraP2 26.3.1", "known_error": "In our tests on 28 metals, its plasma frequencies missed the measured ones by 13% in the median and were mostly too high, most of all in the magnets Fe and FeSn, at 1.7 and 2.6 times the measured."}, "notes": ["BoltzTraP2 interpolated the bands from 5449 irreducible k-points. The sums over the Fermi surface are at 300 K, without spin–orbit coupling. The plasma frequency is Drude's, unscreened. All electrons are taken to have one mean free path λ, which isn't calculated. Correlations that make electrons heavier are left out."], "values": {"plasma_frequency_eV": 3.73, "rms_fermi_velocity_1e5_m_per_s": 6.34, "resistivity_times_mean_free_path_1e-16_ohm_m2": 23.7, "lowest_plasma_frequency_eV": 2.99, "highest_plasma_frequency_eV": 4.13, "resistivity_times_mean_free_path_along_best_axis_1e-16_ohm_m2": 19.1, "resistivity_times_mean_free_path_along_worst_axis_1e-16_ohm_m2": 37.4}, "structure": {"cell": {"a": 8.77, "b": 9.558, "c": 16.444}, "sites": [["Ba", "8f", 0.25, 0.25, 0.25], ["Ba", "8g", 0.2454, 0, 0], ["Pd", "8i", 0, 0, 0.1649], ["Ag", "8i", 0, 0, 0.331], ["Ag", "16m", 0, 0.2491, 0.0842]], "relaxed_in": "r²SCAN", "starting_structure": "a calculated one from the Alexandria database"}, "ground_state": {"method": "r²SCAN", "program": "dft", "energy_above_hull_meV_per_atom": 24, "magnetic_order": "none"}, "notes_on_the_results": {"notes": ["The plasma frequency is 4.13 eV along b, 3.97 along c and 2.99 along a, with a root mean square of 3.73. On their own k-mesh, these sums have 0.38 states per eV and atom at the Fermi level.", "The resistivity times λ is 19.1 × 10⁻¹⁶ Ω m² along b, 20.9 along c and 37.4 along a, with a harmonic mean of 23.7."]}, "run_times": {"this_property": ["r²SCAN single point with band energies, 18 runs (12 atoms, 128 k-points): from 13 s (bands at 50 k-points) to 64 s (bands at 908 k-points) on 16 vCPUs (AMD EPYC), summing to 12 min.", "BoltzTraP2, band interpolation and Boltzmann transport, 5 runs (12 atoms, 6 bands): from 4 s (50 irreducible k-points) to 20 s (2,032 irreducible k-points) on 4 vCPUs (Intel Xeon), summing to 39 s.", "BoltzTraP2, band interpolation and Boltzmann transport (12 atoms, 6 bands, 5,449 irreducible k-points): 93 s on 32 vCPUs (Intel Xeon).", "Together these used 4.1 vCPU-hours."]}}